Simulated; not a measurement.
{"formula": "EuIrSi3", "space_group": "I4mm", "property": "phonon spectrum", "method": {"name": "harmonic phonons by finite displacements in r²SCAN", "program": "The DFT code for the forces and phonopy 4.13 for the dynamical matrices, with our own scripts for the force constants, their interpolation and the sums", "known_error": "In our tests on crystals that r²SCAN makes magnetic metals, the highest optical frequency at Γ, without any longitudinal shift, was typically 4% from the measured one and at worst 19% (12 crystals), but it gave a stable ferromagnet (hcp Co) a large imaginary mode in two programs. Those tests had phonopy's usual interpolation, and not this one, which hasn't been tested against measurement. It's least sure for the softest sound waves, which it can make too stiff or too soft, and so for the displacements, above all in layers, chains or molecules."}, "notes": ["The force constants are from frozen waves at 4 distinct wavevectors, on a superlattice that is at least 8 Å across.", "The electrons are smeared by 0.15 eV, which weakens any anomaly that comes from the Fermi surface.", "On a superlattice under 10 Å across the displacements may be off by 5% or more, since it has few of the long waves on which they rest.", "The sums over the modes are given whether or not the crystal survives to each temperature, and leave out anharmonicity, thermal expansion, the electrons' part and the spins' part.", "The k-points can move a metal's low modes far: in our tests a denser mesh raised one by half in one metal, and made a large imaginary one real in another.", "An instability that the Fermi surface causes between the calculated wavevectors could be missed, as could a weak one to a uniform strain.", "The Debye temperature is that of a Debye spectrum with the same mean frequency, and can lie far from the usual one, which rests on the sound waves.", "Wavevectors q are in the reciprocal axes of the conventional cell.", "The values leave out spin–orbit coupling.", "The remaining notes are on the crystal's structure and ground state.", "r²SCAN puts Eu's filled 4f levels too high, which narrows the gap of a compound of divalent Eu or closes it, and its volume can be 5% too small. It also binds trivalent Eu too weakly, by about 0.6 eV for each Eu atom beyond its usual error, in our test against measurement.", "r²SCAN can choose the wrong magnetic order in a metal."], "structure": {"cell": {"a": 4.224, "c": 9.862}, "sites": [["Eu", "2a", 0, 0, 0], ["Ir", "2a", 0, 0, 0.3468], ["Si", "2a", 0, 0, 0.586], ["Si", "4b", 0, 0.5, 0.2379]], "relaxed_in": "r²SCAN", "starting_structure": "a calculated one from the Materials Project"}, "values": {"has_imaginary_modes": false, "highest_frequency_cm-1": 437, "optical_frequencies_at_gamma_cm-1": [113, 113, 125, 149, 149, 255, 255, 285, 313, 374, 384, 384], "frequencies_at_zone_boundary_cm-1": {"q = (0, 0, 1)": [80, 80, 90, 90, 110, 141, 141, 146, 251, 251, 289, 301, 375, 381, 381], "q = (1/2, 0, 1/2)": [88, 90, 100, 109, 114, 143, 148, 175, 239, 267, 283, 311, 361, 383, 407], "q = (1/2, 1/2, 0)": [96, 101, 102, 120, 135, 141, 143, 201, 254, 260, 302, 304, 358, 362, 437]}, "dispersion_cm-1": {"(ζ, 0, 0)": {"ζ = 0": [0, 0, 0, 113, 113, 125, 149, 149, 255, 255, 285, 313, 374, 384, 384], "ζ = 1/4*": [52, 58, 89, 110, 118, 122, 148, 165, 248, 260, 288, 309, 367, 384, 396], "ζ = 1/2*": [86, 99, 102, 107, 110, 143, 144, 176, 239, 267, 283, 311, 362, 383, 406], "ζ = 3/4*": [86, 94, 95, 98, 118, 140, 142, 164, 245, 258, 287, 302, 369, 382, 393], "ζ = 1": [80, 80, 90, 90, 110, 141, 141, 146, 251, 251, 289, 301, 375, 381, 381]}, "(ζ, ζ, 0)": {"ζ = 0": [0, 0, 0, 113, 113, 125, 149, 149, 255, 255, 285, 313, 374, 384, 384], "ζ = 1/8*": [42, 43, 64, 114, 116, 122, 150, 157, 255, 255, 287, 310, 370, 382, 393], "ζ = 1/4*": [75, 77, 106, 115, 120, 124, 150, 174, 254, 256, 293, 305, 364, 375, 412], "ζ = 3/8*": [91, 99, 106, 114, 129, 139, 146, 193, 254, 259, 300, 302, 360, 366, 430], "ζ = 1/2": [96, 101, 102, 120, 135, 141, 143, 201, 254, 260, 302, 304, 358, 362, 437]}, "(0, 0, ζ)": {"ζ = 0": [0, 0, 0, 113, 113, 125, 149, 149, 255, 255, 285, 313, 374, 384, 384], "ζ = 1/4*": [25, 25, 45, 111, 111, 127, 148, 148, 255, 255, 286, 312, 374, 384, 384], "ζ = 1/2*": [49, 49, 82, 106, 106, 132, 145, 145, 253, 253, 287, 308, 375, 383, 383], "ζ = 3/4*": [68, 68, 98, 98, 104, 141, 142, 142, 251, 251, 288, 303, 375, 382, 382], "ζ = 1": [80, 80, 90, 90, 110, 141, 141, 146, 251, 251, 289, 301, 375, 381, 381]}}, "density_of_states": {"bin_width_cm-1": 25, "percent_of_modes": [0, 1, 3, 12, 18, 14, 3, 3, 0, 3, 10, 7, 7, 0, 9, 6, 4, 1]}, "mean_frequency_cm-1": 214, "mean_frequency_by_element_cm-1": {"Eu": 105, "Ir": 141, "Si": 275}, "debye_temperature_of_the_mean_frequency_K": 410, "widest_gap_cm-1": 45, "branch_groups": [{"branches": 8, "range_cm-1": [0, 201], "kinetic_energy_percent": {"Eu": 37, "Ir": 33, "Si": 30}}, {"branches": 2, "range_cm-1": [239, 267], "kinetic_energy_percent": {"Si": 95}}, {"branches": 2, "range_cm-1": [283, 313], "kinetic_energy_percent": {"Si": 93}}, {"branches": 3, "range_cm-1": [358, 437], "kinetic_energy_percent": {"Si": 94}}], "zero_point_energy_meV_per_atom": 39.8, "vibrational_free_energy_meV_per_atom": {"50 K": 39, "100 K": 36, "200 K": 21, "298 K": -5, "600 K": -125, "1000 K": -342}, "vibrational_entropy_J_per_K_mol_atoms": {"50 K": 2.6, "100 K": 9.0, "200 K": 20.7, "298 K": 29.2, "600 K": 45.7, "1000 K": 58.2}, "isochoric_heat_capacity_J_per_K_mol_atoms": {"50 K": 5.9, "100 K": 13.1, "200 K": 20.1, "298 K": 22.4, "600 K": 24.3, "1000 K": 24.7}, "isochoric_specific_heat_at_298_K_J_per_g_K": 0.262, "mean_on_site_force_constant_N_per_m": {"Eu": 107, "Ir": 288, "Si": 139}, "rms_displacement_along_one_axis_at_298_K_Å": {"Eu": 0.074, "Ir": 0.059, "Si": 0.082}, "rms_displacement_along_one_axis_at_0_K_Å": {"Eu": 0.034, "Ir": 0.028, "Si": 0.051}, "rms_displacement_by_axis_at_298_K_Å": {"Eu": {"c": 0.073, "perpendicular to c": 0.074}, "Ir": {"c": 0.057, "perpendicular to c": 0.059}, "Si": {"c": 0.072, "perpendicular to c": 0.087}}}, "ground_state": {"method": "r²SCAN", "program": "dft", "energy_above_hull_meV_per_atom": 0, "magnetic_order": "antiferromagnetic"}, "notes_on_the_results": {"notes": ["For the interpolation, each force constant is shared among its pair's periodic images, with weights that fall as the seventh power of their distance, and the shares are then adjusted to meet Born and Huang's conditions of rotational invariance and zero stress. That leaves the modes at the superlattice's own wavevectors as they were calculated.", "The zone's boundary is listed only where a wave doubles the cell. The softest mode there has 51% of its kinetic energy on Ir, 33% on Eu and 16% on Si, and moves the atoms mostly perpendicular to c.", "The forces are those of its calculated antiferromagnetic order at 0 K.", "The dispersion's lines are in the reciprocal axes of the conventional cell, and run from Γ up to the wave that doubles the primitive cell. A point with * is interpolated, which is least sure for the lowest branches, and can make a real mode imaginary, or an imaginary one real. On a superlattice under 10 Å across, a low mode with * can be off by half or more, as one was in our test of HfVGe.", "The remaining notes are on the crystal's structure and ground state.", "Spin–orbit coupling takes the ground state's density of states at the Fermi level from 0.45 to 0.57 per eV per atom."]}, "run_times": {"this_property": ["r²SCAN single point, 28 runs (spin-polarised): from 19 s (10 atoms, 576 k-points) to 3.3 min (20 atoms, 288 k-points) on 16 vCPUs, summing to 47 min.", "phonopy, phonon spectrum and thermal properties from given force constants (5 atoms): 2 s on 4 vCPUs (AMD EPYC).", "phonopy, phonon spectrum and thermal properties from given force constants (5 atoms): 1 s on 1 vCPU (Intel Xeon).", "phonopy, phonon density of states from given force constants (5 atoms): 1 s on 1 vCPU (Intel Xeon).", "phonopy, phonon dispersion from given force constants (5 atoms): 1 s on 1 vCPU (Intel Xeon).", "Together these used 12 vCPU-hours."]}}